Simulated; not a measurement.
{"material": "amorphous Si oxynitride with 29% N", "nominal_atomic_percent": {"N": 18.44, "O": 45.15, "Si": 36.41}, "how_its_cells_were_made": "The learned potential PET-MAD-S 1.6 cooled 6 melts of about 98 atoms (starting temperature 4100 to 4400 K) at 90 to 96 K/ps, with its pressure corrected to DFT's, to 45% of their starting temperature, and then to 300 K in a few ps. VASP, in r²SCAN+rVV10 without spin, then relaxed each glass's atoms and volume at 0 K. Springs kept the hot anions from pairing. So fast a quench leaves more disorder than a real glass has, and the composition may really crystallise or unmix.", "cell": "Number 3 of 6. One cell's values scatter about the glass's.", "atoms_in_the_cell": {"N": 18, "O": 43, "Si": 35}, "structure": {"method": "A learned potential's quench, last relaxed in r²SCAN+rVV10 by our DFT code.", "cubic_cell_side_angstrom": 11.417, "positions_angstrom": {"N": [[6.33, 1.23, 0.1], [11.04, 10.81, 9.9], [7.59, 7.85, 1.77], [8.83, 6.29, 11.23], [6.48, 8.02, 10.57], [9.05, 0.4, 10.91], [0.75, 5.79, 8.32], [4.06, 10.35, 3.87], [4.23, 8.23, 5.74], [0.73, 8.28, 9.6], [6.47, 2.5, 2.6], [1.92, 10.16, 11.25], [3.07, 4.06, 8.37], [9.85, 1.65, 8.41], [10.52, 6.91, 6.14], [6.06, 0.68, 4.74], [6.86, 3.98, 0.14], [7.29, 2.02, 9.38]], "O": [[7.39, 5.18, 2.59], [3.4, 8.89, 1.63], [6.29, 9.13, 4.3], [8.75, 4.13, 9.5], [1.14, 1.15, 0.99], [5.02, 5.73, 9.76], [8.14, 2.4, 4.65], [6.15, 6.4, 5.27], [2.86, 10.69, 6.28], [0.19, 6.04, 0.75], [9.63, 4.14, 0.62], [3.76, 8.06, 10.51], [8.4, 7.05, 4.3], [1.15, 4.8, 6.18], [5.01, 6.56, 0.8], [6.21, 11.02, 2.3], [5.52, 4.81, 7.35], [2.13, 5.92, 10.6], [2.08, 10.5, 8.67], [1.67, 10.69, 2.47], [0.69, 2.99, 8.02], [1.46, 3.76, 0.63], [4.72, 10.24, 11.13], [2.14, 8.93, 4.21], [4.89, 4.54, 2.24], [8.29, 3.39, 7.07], [4.78, 2.82, 9.84], [0.74, 0.67, 7.06], [2.37, 2.08, 10.27], [3.25, 1.33, 7.96], [6.92, 10.65, 9.73], [9.3, 4.67, 5.02], [10.48, 2.45, 5.92], [4.67, 7.06, 3.3], [10.88, 10.4, 1.07], [9.74, 6.18, 2.44], [5.81, 3.62, 5.01], [3.61, 6.63, 7.88], [11.19, 2.21, 10.56], [8.96, 9.05, 11.09], [3.81, 5.51, 5.55], [1.77, 7.3, 6.23], [2.67, 5.86, 1.81]], "Si": [[5.38, 5.01, 5.72], [3.35, 2.52, 9.08], [1.18, 2.34, 11.33], [1.23, 6.78, 9.54], [5.03, 7.03, 10.72], [6.21, 2.7, 10.56], [9.48, 6.25, 5.16], [3.36, 9.32, 0.08], [2.23, 0.13, 7.48], [1.48, 4.35, 7.73], [3.29, 9.58, 5.21], [1.65, 5.37, 0.65], [2.82, 9.69, 2.94], [8.01, 7.77, 0.19], [5.44, 7.75, 4.6], [4.27, 6.04, 2.12], [11.15, 1.91, 7.29], [4.33, 5.25, 8.37], [5.73, 10.7, 3.94], [1.01, 10.96, 1.06], [9.92, 10.33, 11.17], [1.06, 9.87, 9.76], [6.02, 9.6, 10.47], [6.43, 4.1, 1.88], [3.32, 6.91, 6.29], [8.55, 2.81, 8.55], [6.34, 1.09, 1.75], [9.07, 3.21, 5.65], [10.05, 5.7, 0.95], [10.36, 0.97, 9.9], [8.17, 6.66, 2.72], [7.49, 0.64, 10.36], [0.54, 6.31, 6.63], [8.41, 4.62, 11.0], [6.53, 2.21, 4.4]]}}, "density": {"method": "The volume that VASP's r²SCAN+rVV10 gave after the learned potential's quench.", "known_error": "It was 4% from the measured density (root mean square) in 45 oxide glasses and dense films.", "caution": "Some of these results are doubtful; see the notes after them.", "g_per_cm3": 2.15, "notes_on_the_results": {"caution": ["In this cell, 12% of the volume lies over 2.2 Å from any atom, where another cell of this glass has 2%. Such holes can put the density, the conductivity and the dielectric constants far under a dense film's."]}}, "thermal_conductivity": {"method": "Calculated by the harmonic theory of Allen and Feldman, in r²SCAN+rVV10 without spin, by our plane-wave PAW DFT code. That relaxed the cell's atoms again at its volume, to 0.003 eV/Å, and found its force constants by perturbation theory, at 500 eV and Γ. They were interpolated to 4×4×4 wavevectors, with the long-ranged forces of the Born charges. A mode's diffusivity sums its couplings to the others by the heat flux, and we gave that sum's delta function a Gaussian's standard deviation of 1.7 meV, which is four spacings of the lower half of the modes. The modes have Bose–Einstein statistics, and the structure is frozen at every temperature. Anharmonicity, the long free paths of sound waves, any electrons' heat and a film's interfaces are left out.", "known_error": "It usually reads low, and it failed its check on films. For about 55 bulk oxide glasses at room temperature, it gave a median 0.8 of the measured value, and 0.65 to 1.1 for eight in ten. About a quarter of those were measured as diffusivities, which we multiplied by our own heat capacities. For 19 oxide and nitride films the median was 0.8 too, but that range was 0.5 to 1.6, and it predicted the changes between one laboratory's films no better than assuming none. In–Zn and In–Ga–Zn oxides read 0.45 to 0.75, and no oxide of Hf or Zr could be checked. Other temperatures are nearly unchecked, and the cold values can be much lower still, as Si₃N₄'s was at 100 K.", "at_300_k_w_per_m_k": 0.857, "along_x_y_and_z_at_300_k_w_per_m_k": [0.835, 0.937, 0.799], "by_temperature_w_per_m_k": {"100 K": 0.4, "150 K": 0.575, "200 K": 0.699, "250 K": 0.789, "300 K": 0.857, "400 K": 0.952, "500 K": 1.01, "600 K": 1.05}}, "dielectric_response": {"method": "Perturbation theory in r²SCAN+rVV10 by our DFT code, on a shifted 2×2×2 mesh, with the ions' part from the harmonic modes at Γ. One soft mode can dominate that part in a cell.", "known_error": "These weren't themselves checked against measurements. In 356 oxide cells both constants were a median 2% above those of a method in VASP, whose static constant erred by about 25% against measured oxides. That one was 1.6 to 1.8 times too high for five of nine films with much La or Zr, and only 0.4 to 0.6 of the four highest measured constants, those of Nb₂O₅, SrTa₂O₆, LaLuO₃ and a bismuth borate.", "electronic_dielectric_constant": 2.4, "static_dielectric_constant": 4.25, "mean_born_charges_e": {"N": -1.95, "O": -1.68, "Si": 3.07}}, "run_times": ["r²SCAN+rVV10 relaxation, perturbation theory with a field and Allen–Feldman sums in our DFT code (96 atoms): 402 s on 16 vCPUs (AMD EPYC)."]}